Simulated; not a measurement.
{"material": "amorphous Ti₆₁Hf₃₉ oxide", "nominal_atomic_percent": {"Hf": 13.0, "O": 66.67, "Ti": 20.33}, "how_its_cells_were_made": "The learned potential PET-MAD-S 1.6 cooled 6 melts of about 100 atoms (starting temperature 3800 to 4100 K) at 83 to 91 K/ps, with its pressure corrected to DFT's, to 45% of their starting temperature, and then to 300 K in a few ps. VASP, in r²SCAN+rVV10 without spin, then relaxed each glass's atoms and volume at 0 K. Springs kept the hot anions from pairing. So fast a quench leaves more disorder than a real glass has, and the composition may really crystallise or unmix.", "cell": "Number 6 of 6. One cell's values scatter about the glass's.", "atoms_in_the_cell": {"Hf": 13, "O": 68, "Ti": 21}, "structure": {"method": "A learned potential's quench, last relaxed in r²SCAN+rVV10 by our DFT code.", "cubic_cell_side_angstrom": 10.665, "positions_angstrom": {"Hf": [[8.16, 4.67, 2.08], [4.84, 1.07, 4.1], [2.71, 5.49, 9.22], [2.23, 0.47, 7.05], [4.23, 5.97, 5.88], [7.04, 0.87, 6.63], [9.63, 9.98, 7.62], [10.65, 2.47, 9.16], [9.78, 7.2, 10.0], [1.21, 7.07, 3.89], [3.54, 3.11, 2.07], [6.91, 9.37, 10.24], [0.63, 10.22, 0.15]], "O": [[2.45, 9.3, 0.57], [3.79, 2.84, 4.11], [1.7, 3.58, 9.01], [4.24, 3.87, 8.96], [2.15, 8.74, 3.47], [7.27, 0.49, 0.62], [7.62, 8.14, 4.07], [9.76, 0.78, 10.21], [6.69, 2.85, 7.66], [10.63, 1.18, 7.44], [3.65, 1.74, 7.83], [8.86, 2.01, 2.32], [1.7, 3.3, 2.94], [7.38, 3.43, 0.73], [7.74, 10.48, 8.37], [4.36, 7.7, 2.11], [10.51, 9.02, 9.18], [0.53, 7.05, 5.8], [0.04, 3.15, 0.51], [9.29, 10.11, 3.18], [2.67, 5.62, 4.54], [5.95, 9.82, 6.26], [4.96, 9.97, 0.39], [6.75, 5.22, 9.28], [5.43, 8.43, 9.21], [5.74, 1.97, 9.84], [1.66, 6.22, 2.11], [5.39, 1.99, 2.28], [7.22, 8.64, 1.54], [1.57, 1.04, 9.43], [4.41, 6.2, 7.92], [10.03, 8.72, 0.94], [2.59, 4.45, 0.61], [1.0, 9.51, 6.85], [9.34, 5.85, 0.79], [8.48, 2.51, 5.83], [3.28, 9.92, 8.45], [3.32, 0.53, 2.7], [10.11, 4.37, 2.6], [2.32, 7.64, 8.89], [4.52, 4.83, 2.23], [6.89, 0.92, 4.32], [8.78, 0.09, 5.85], [1.66, 5.79, 7.46], [5.31, 1.82, 5.97], [8.67, 5.59, 5.79], [5.78, 4.61, 6.02], [3.9, 6.62, 10.48], [5.22, 7.26, 4.65], [10.0, 7.28, 3.32], [0.46, 4.2, 5.29], [3.54, 1.85, 0.47], [0.7, 0.82, 1.7], [0.83, 5.98, 10.21], [10.4, 1.78, 4.24], [7.83, 7.73, 9.61], [6.89, 6.19, 2.36], [1.72, 2.12, 5.88], [3.26, 7.87, 6.18], [5.01, 9.63, 3.62], [9.06, 8.35, 6.65], [7.43, 4.02, 3.85], [3.39, 4.09, 6.37], [8.6, 2.76, 9.42], [3.47, 10.58, 5.53], [9.78, 6.31, 8.21], [10.23, 3.72, 7.53], [6.64, 7.1, 6.92]], "Ti": [[4.64, 9.06, 5.38], [10.5, 2.57, 6.0], [4.81, 3.17, 7.17], [3.5, 6.09, 1.5], [1.72, 7.8, 7.13], [6.12, 7.67, 2.89], [3.07, 2.43, 9.44], [0.14, 2.35, 2.46], [8.0, 7.37, 5.72], [6.88, 3.44, 9.45], [8.95, 8.52, 2.5], [2.28, 3.71, 4.88], [3.35, 9.47, 2.33], [10.54, 5.48, 6.87], [3.6, 8.79, 9.72], [7.53, 4.11, 5.57], [8.5, 1.8, 0.52], [6.09, 6.77, 8.57], [8.7, 0.86, 4.11], [5.33, 1.09, 0.68], [0.52, 4.96, 1.1]]}}, "density": {"method": "The volume that VASP's r²SCAN+rVV10 gave after the learned potential's quench.", "known_error": "It was 4% from the measured density (root mean square) in 45 oxide glasses and dense films.", "g_per_cm3": 6.04}, "thermal_conductivity": {"method": "Calculated by the harmonic theory of Allen and Feldman, in r²SCAN+rVV10 without spin, by our plane-wave PAW DFT code. That relaxed the cell's atoms again at its volume, to 0.003 eV/Å, and found its force constants by perturbation theory, at 500 eV and Γ. They were interpolated to 4×4×4 wavevectors, with the long-ranged forces of the Born charges. A mode's diffusivity sums its couplings to the others by the heat flux, and we gave that sum's delta function a Gaussian's standard deviation of 1.2 meV, which is four spacings of the lower half of the modes. The modes have Bose–Einstein statistics, and the structure is frozen at every temperature. Anharmonicity, the long free paths of sound waves, any electrons' heat and a film's interfaces are left out.", "known_error": "It usually reads low, and it failed its check on films. For about 55 bulk oxide glasses at room temperature, it gave a median 0.8 of the measured value, and 0.65 to 1.1 for eight in ten. About a quarter of those were measured as diffusivities, which we multiplied by our own heat capacities. For 19 oxide and nitride films the median was 0.8 too, but that range was 0.5 to 1.6, and it predicted the changes between one laboratory's films no better than assuming none. In–Zn and In–Ga–Zn oxides read 0.45 to 0.75, and no oxide of Hf or Zr could be checked. Other temperatures are nearly unchecked, and the cold values can be much lower still, as Si₃N₄'s was at 100 K.", "cautions": ["Some of these results are doubtful; see the notes after them."], "at_300_k_w_per_m_k": 0.971, "along_x_y_and_z_at_300_k_w_per_m_k": [0.993, 0.975, 0.945], "by_temperature_w_per_m_k": {"100 K": 0.434, "150 K": 0.629, "200 K": 0.779, "250 K": 0.89, "300 K": 0.971, "400 K": 1.08, "500 K": 1.14, "600 K": 1.17}, "notes_on_the_results": {"cautions": ["In this cell, some interpolated modes away from Γ are imaginary, and are left out.", "In this cell, halving or doubling the Gaussian changes the value at 100 K by 13%."]}}, "dielectric_response": {"method": "Perturbation theory in r²SCAN+rVV10 by our DFT code, on a shifted 2×2×2 mesh, with the ions' part from the harmonic modes at Γ. One soft mode can dominate that part in a cell.", "known_error": "These weren't themselves checked against measurements. In 356 oxide cells both constants were a median 2% above those of a method in VASP, whose static constant erred by about 25% against measured oxides. That one was 1.6 to 1.8 times too high for five of nine films with much La or Zr, and only 0.4 to 0.6 of the four highest measured constants, those of Nb₂O₅, SrTa₂O₆, LaLuO₃ and a bismuth borate.", "electronic_dielectric_constant": 4.95, "static_dielectric_constant": 25.8, "mean_born_charges_e": {"Hf": 5.43, "O": -2.58, "Ti": 5.0}}, "run_times": ["r²SCAN+rVV10 relaxation, perturbation theory with a field and Allen–Feldman sums in our DFT code (102 atoms): 743 s on 16 vCPUs (AMD EPYC)."]}